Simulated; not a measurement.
{"formula": "Nd10S19", "space_group": "P4_2/n", "property": "point defect", "of": {"defect": "Nd vacancy", "site": ["Nd", "8g", 0.0557, 0.1455, 0.8973]}, "method": {"name": "HSE06 supercell at one k-point, with the atoms held where r²SCAN left them after a search in PBEsol, and corrected for its size", "program": "VASP 6.6.1, with our DFT code for the band gap and the permittivities, and pydefect 0.10.1 for the correction"}, "notes": ["The remaining notes are on the crystal's structure and ground state.", "Nd is calculated as trivalent, with its 4f electrons held in the core, so their moment and levels are left out. Its PAW file is pslibrary's, regenerated with an added f projector that was set by agreement with VASP."], "caution": "Some of these results are doubtful; see the notes after them.", "structure": {"origin_choice": 2, "cell": {"a": 8.967, "c": 16.221}, "sites": [["Nd", "4e", 0.75, 0.25, 0.1142], ["Nd", "8g", 0.0408, 0.1517, 0.3774], ["Nd", "8g", 0.0557, 0.1455, 0.8973], ["S", "2a", 0.25, 0.25, 0.25], ["S", "4e", 0.75, 0.25, 0.4342], ["S", "8g", 0.0298, 0.6978, 0.2509], ["S", "8g", 0.049, 0.1517, 0.0737], ["S", "8g", 0.0532, 0.1482, 0.5619], ["S", "8g", 0.0779, 0.612, 0.7501]], "relaxed_in": "r²SCAN", "starting_structure": "a calculated one from the Materials Project"}, "values": {"host_band_gap_eV": 1.19, "stable_charges": null, "transition_levels": [{"charges": "0/-1", "above_valence_band_eV": null, "below_conduction_band_eV": null}, {"charges": "-1/-3", "above_valence_band_eV": null, "below_conduction_band_eV": null}]}, "ground_state": {"method": "r²SCAN", "program": "our DFT code", "energy_above_hull_meV_per_atom": 0, "magnetic_order_without_4f_moments": "none"}, "notes_on_the_results": {"notes": ["Charges from +3 to −3 were calculated, in a supercell of 116 atoms whose images lie 12.7 Å apart. There, at one mean-value k-point, away from Γ, VASP relaxed 16 defect structures with PBEsol, and then, with r²SCAN, the best at each charge that the defect held. A relaxation stops, often at its first step in the second functional, once it is predicted to gain under 4 meV more in the first or 8 meV in the second, and that gain is counted. One that runs out of steps may have up to 50 meV left. The size correction (after Kumagai and Oba) uses a static permittivity of 15.8 to 18.9 by axis. Of three sites it is on the one that is lowest at a charge of +1, by 0.01 and 0.49 eV in PBEsol. Its other charges were started only there, and on another site its levels may differ.", "VASP then ran HSE06 on three of the defect's structures and on the perfect cell, with the atoms held. Those are the states that were stable in r²SCAN or might become so, and the hybrid hasn't tested any other charge. The valence-band top is the perfect cell's highest level, moved by r²SCAN's step from its k-point to the true top, and the gap of 1.2 eV is HSE06's by our DFT code. The 4f electrons of Nd are held in the core, so any band edge, level or trapping that they would bring is left out.", "As the Fermi level rises through the gap, the defect's charge seems to go from 0 to −1, then −3. (0/−1) isn't settled: at a charge of 0, not every starting structure settled in the search for a distortion that traps its hole. (−1/−3) isn't settled: at a charge of −2, its hole might trap itself in so polar a crystal, and no distortion that would trap it was calculated. The charge of −1 may not be stable at all, since the state at a charge of −2 may lie lower. It isn't known whether the defect can turn positive.", "Counting from the valence-band top, the study from r²SCAN's energies, in the same gap, has (0/−1) not settled; (−1/−3) unsettled at 0.35 eV. Not all of that study's levels are settled.", "At a charge of −1, its 8 nearest S (at first 2.86 to 3.12 Å away) move by up to 0.1 Å outwards and 0.1 Å inwards. At a charge of −3, its 8 nearest S (at first 2.86 to 3.12 Å away) move about 0.05 Å outwards.", "In HSE06 some of the charge is in a band at a charge of 0, so that state is left out.", "At a charge of −1 a carrier has a wide orbital, which in so small a cell gains up to 0.05 eV too much by exchange with itself, so it may be bound that much less.", "These further numbers aren't settled. A state at a charge of 0 isn't counted, since some of the charge is in a band. If it is counted, then by HSE06's own states, at 0, −1 and −3, (0/−1) lies 0.29 eV above the valence-band top, and (−1/−3) lies 0.53 eV above the valence-band top. The energy of so spread a hole depends on the cell. At its one k-point, the perfect crystal's highest filled level lies 0.04 eV below the valence-band top, and the hole gains up to 0.05 eV by exchange with itself.", "The study in r²SCAN has these doubts, which the hybrid hasn't tested. Two or more of the vacancy's holes can bond the anions around it in many ways, and the search began from few of those. In our tests on cations' vacancies a wider one lowered some states by over 1 eV, and changed the stable charges of 25 of 38, mostly by adding a positive one low in the gap. So at the charges that hold that many holes the energy may be too high, and a stable charge or a level may be missing or wrong.", "The remaining notes are on the crystal's structure and ground state.", "At its size, the gap in r²SCAN is typically 20 to 40% too narrow, by our tests, and can be under half the real one."], "on_the_method": {"known_error": "This sort of defect wasn't checked systematically, but donors' levels deeper than 0.1 eV were 0.3 eV from measured ones on average, and anion vacancies' 0.5 eV."}}, "run_times": {"this_property": ["Our DFT code, r²SCAN single point (58 atoms, 8 k-points): 35 s on 4 vCPUs (AMD EPYC).", "Our DFT code, HSE06 single point (58 atoms, 4 k-points): 3.5 min on 32 vCPUs (AMD EPYC).", "Our DFT code, r²SCAN single point with band energies (58 atoms, 18 k-points, bands at 4 k-points): 19 s on 16 vCPUs (AMD EPYC).", "Our DFT code, r²SCAN DFPT Γ-point phonons, permittivity and Born charges with their ground state (58 atoms, 36 k-points, 144-point k-mesh for the field's response in a reduced basis): 18 min on one H100 GPU.", "pydefect, finite-size charge corrections, 18 runs: 2 to 4 s each on 4 vCPUs (AMD EPYC), summing to 52 s.", "Its runs, timed or not, include those on the perfect crystal, and the semilocal search for the defect's structures."]}}